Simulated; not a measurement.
{"formula": "C9H14F6N3P", "space_group": "P-1", "property": "relaxed structure and formation energy", "method": {"name": "r²SCAN+rVV10", "program": "dft", "known_error": "On molecular and organic crystals with hydrogen in our tests, none with a Hubbard U, it put 14 formation energies 0.1 eV per atom below their measured enthalpies, and made volumes 5% too small, on average. Its competing phases and elements may have used any of our builds. Put on one zero, their energies agreed within 0.13 meV per atom in nine of ten, but about one magnetic run in fifty ended in another state."}, "notes": ["The hull is built from a list of measured and predicted phases of these elements, in the same method. Most of those were relaxed by a learned potential and then loosely by DFT, which in a few left the potential's cell as it was.", "The formation energy leaves out zero-point energy, which matters with so much hydrogen.", "The cohesive energy is relative to free atoms, and not to free molecules.", "An organic compound can lie far above the hull and still keep, since its bonds change only over high barriers.", "The groups are judged by their atoms' distances, and leave out bonds to metals.", "A label such as C1 counts that element's sites, in the structure's order.", "The formation energy is relative to graphite, H₂ molecules, black P (measured enthalpies usually start from red P or else from white P, which lies higher), N₂ molecules and F₂ molecules.", "Our list of phases has no other structure of this formula, so none was compared.", "In a crystal of molecules, the gap in r²SCAN+rVV10 was typically 35 to 45% narrower than by G₀W₀ in our tests."], "values": {"formation_energy_eV_per_atom": -0.723, "energy_above_hull_meV_per_atom": 149, "cohesive_energy_eV_per_atom": 4.52, "band_gap_eV": 4.84, "gap_is_direct": false, "least_direct_gap_eV": 4.86, "density_g_per_cm3": 1.74, "volume_Å3_per_atom": 8.95, "magnetic_order": "none", "covalent_groups_of_non_metals_per_formula_unit": {"C9H14N3": 1, "PF6": 1}, "dimensions_of_bonding": 0, "is_polar": false, "nearest_neighbours_Å": {"C–H": 1.08, "C–N": 1.15, "P–F": 1.61}, "neighbours": {"C1 and C3": "2 H at 1.09 Å (108 to 109° apart) and 2 C at 1.45 to 1.53 Å (C–C–C 111°)", "C2": "1 N at 1.15 Å and 1 C at 1.45 Å (N–C–C 178°)", "C4": "2 H at 1.09 Å (108° apart), 1 N at 1.46 Å and 1 C at 1.52 Å (N–C–C 109°)", "C5 and C6": "1 H at 1.08 Å, 1 C at 1.36 Å and 1 N at 1.37 to 1.38 Å (C–C–N 107°)", "C7": "2 N at 1.34 Å and 1 C at 1.47 Å", "C8": "3 H at 1.09 Å and 1 N at 1.45 Å", "C9": "3 H at 1.09 Å and 1 C at 1.47 Å", "H1, H2, H3, H4, H5, H6, H7, H8, H9, H10, H11, H12, H13 and H14": "1 C at 1.08 to 1.09 Å", "P": "6 F (2 at 1.61, 3 at 1.62 and 1 at 1.63 Å)", "N1": "1 C at 1.15 Å", "N2 and N3": "3 C at 1.34 to 1.46 Å", "F1, F2, F3, F4, F5 and F6": "1 P at 1.61 to 1.63 Å"}, "lowest_mixture_of_other_formulas": [{"formula": "NH4F", "space_group": "P-43m", "share_of_atoms": 0.333, "formation_energy_eV_per_atom": -0.962, "structure_is_from": "our own calculations"}, {"formula": "PNH3F5", "space_group": "P2_1/c", "share_of_atoms": 0.253, "formation_energy_eV_per_atom": -1.989, "structure_is_from": "the Materials Project"}, {"formula": "C", "share_of_atoms": 0.242}, {"formula": "CH4", "space_group": "I-43m", "share_of_atoms": 0.151, "formation_energy_eV_per_atom": -0.258, "structure_is_from": "the Materials Project"}, {"formula": "PN2H", "space_group": "P2_12_12_1", "share_of_atoms": 0.02, "formation_energy_eV_per_atom": -0.521, "structure_is_from": "the Materials Project"}], "energy_above_that_mixture_meV_per_atom": 149}, "structure": {"cell": {"a": 8.34, "b": 8.661, "c": 9.305, "alpha": 74.78, "beta": 66.64, "gamma": 77.41}, "sites": [["C", "2i", 0.0921, 0.2022, 0.2786], ["C", "2i", 0.0773, 0.8547, 0.6288], ["C", "2i", 0.1213, 0.2489, 0.1005], ["C", "2i", 0.3043, 0.2986, 0.0032], ["C", "2i", 0.2977, 0.5012, 0.7553], ["C", "2i", 0.3054, 0.4918, 0.6092], ["C", "2i", 0.3494, 0.2424, 0.7408], ["C", "2i", 0.358, 0.262, 0.4691], ["C", "2i", 0.385, 0.0654, 0.7766], ["H", "2i", 0.0236, 0.3497, 0.0797], ["H", "2i", 0.1041, 0.1477, 0.0609], ["H", "2i", 0.0955, 0.3058, 0.3234], ["H", "2i", 0.1929, 0.1053, 0.3014], ["H", "2i", 0.2625, 0.1776, 0.5089], ["H", "2i", 0.2779, 0.6025, 0.8099], ["H", "2i", 0.2866, 0.0117, 0.7628], ["H", "2i", 0.2899, 0.5835, 0.5103], ["H", "2i", 0.324, 0.4021, 0.0374], ["H", "2i", 0.3358, 0.3601, 0.376], ["H", "2i", 0.382, 0.0216, 0.8981], ["H", "2i", 0.4081, 0.2009, 0.016], ["H", "2i", 0.491, 0.1991, 0.4253], ["H", "2i", 0.5148, 0.0271, 0.6934], ["P", "2i", 0.1751, 0.7282, 0.1748], ["N", "2i", 0.2145, 0.8966, 0.5576], ["N", "2i", 0.325, 0.3454, 0.835], ["N", "2i", 0.3378, 0.3307, 0.6029], ["F", "2i", 0.0256, 0.8707, 0.1437], ["F", "2i", 0.0654, 0.5955, 0.1746], ["F", "2i", 0.0743, 0.7118, 0.3653], ["F", "2i", 0.2784, 0.7418, 0.9837], ["F", "2i", 0.2876, 0.8602, 0.1733], ["F", "2i", 0.3271, 0.5851, 0.2052]], "relaxed_in": "r²SCAN+rVV10", "before_relaxation": {"source": "a measured one from the Crystallography Open Database", "space_group": "P-1", "cell": {"a": 8.647, "b": 8.931, "c": 9.616, "alpha": 74.89, "beta": 65.92, "gamma": 78.35}, "sites": [["C", "2i", 0.0829, 0.1888, 0.2806], ["C", "2i", 0.0891, 0.8582, 0.627], ["C", "2i", 0.1127, 0.2398, 0.1065], ["C", "2i", 0.2958, 0.2802, 0.0091], ["C", "2i", 0.2959, 0.4878, 0.7695], ["C", "2i", 0.3051, 0.4868, 0.6263], ["C", "2i", 0.34, 0.238, 0.7461], ["C", "2i", 0.3475, 0.274, 0.4764], ["C", "2i", 0.3706, 0.0661, 0.7764], ["H", "2i", 0.0315, 0.332, 0.0911], ["H", "2i", 0.0909, 0.1545, 0.0708], ["H", "2i", 0.0984, 0.2762, 0.3176], ["H", "2i", 0.1682, 0.1003, 0.2952], ["H", "2i", 0.2654, 0.1983, 0.5093], ["H", "2i", 0.2779, 0.5775, 0.8122], ["H", "2i", 0.2858, 0.0234, 0.7588], ["H", "2i", 0.2946, 0.5756, 0.5495], ["H", "2i", 0.3194, 0.3635, 0.0462], ["H", "2i", 0.3238, 0.3617, 0.3994], ["H", "2i", 0.3613, 0.0272, 0.8844], ["H", "2i", 0.3774, 0.1872, 0.0206], ["H", "2i", 0.4632, 0.2237, 0.4301], ["H", "2i", 0.485, 0.0335, 0.7062], ["P", "2i", 0.186, 0.7178, 0.1775], ["N", "2i", 0.225, 0.8926, 0.5575], ["N", "2i", 0.3176, 0.3338, 0.843], ["N", "2i", 0.3327, 0.3315, 0.6121], ["F", "2i", 0.0396, 0.8505, 0.1541], ["F", "2i", 0.0776, 0.5874, 0.1844], ["F", "2i", 0.0962, 0.7019, 0.3604], ["F", "2i", 0.2775, 0.7328, 0.9925], ["F", "2i", 0.2959, 0.8494, 0.1665], ["F", "2i", 0.3344, 0.5838, 0.1967]]}}, "measured": ["Measured at 140 K: a = 8.647 Å, b = 8.931 Å, c = 9.616 Å, α = 74.89°, β = 65.92° and γ = 78.35° (Inorganic Chemistry, 2004; COD 4310701). The relaxed volume is 9.3% smaller. In the measured cell, the relaxed fractional coordinates put every atom but H within 0.23 Å of its measured place, and every H within 0.39 Å. A measured place of H is often rough, above all where it was found with X-rays, which hardly see H and put it too near the atom that it is bonded to."], "notes_on_the_results": {"notes": ["DFT reaches this structure both by itself and after a learned potential has taken the relaxation's first steps. No distortion of lower symmetry was looked for, except any that an order of spins or orbitals brings, so the crystal may be unstable against one.", "Its volume ends 9% smaller than in the measured structure from which it began. The calculation leaves out thermal and zero-point expansion.", "The strongest bonds, judged by their lengths, form separate C₉H₁₄N₃ and PF₆ groups, and the shortest contact between those is H–F at 2.18 Å. Between atoms other than H it is N–F at 2.95 Å.", "The NH₄F in the mixture lies 11 meV per atom below a measured form, which is in space group P6_3mc (COD 2107259).", "No moments survive from a start with parallel spins.", "The band gap is indirect, from the zone-boundary point k = (0, 0.5, 0.5) to the zone-boundary point k = (0, 0, 0.5). The least direct gap lies at the zone-boundary point k = (0, 0, 0.5). Here k is in the reciprocal axes of the conventional cell."]}, "run_times": {"relaxation_and_ground_state": ["The learned potential PET-MAD, first guess at the structure, which DFT may not use (66 atoms): 37 s on 4 vCPUs (AMD EPYC).", "r²SCAN+rVV10 single point, 2 runs (66 atoms, 18 k-points, spin-polarised): 17 to 20 s each on 16 vCPUs (Intel Xeon).", "r²SCAN+rVV10 relaxation, 3 runs (66 atoms): from 27 s (18 k-points, 13 steps) to 54 s (80 k-points, 2 steps) on 16 vCPUs, summing to 2.1 min.", "r²SCAN+rVV10 single point with band energies, 2 runs (66 atoms, 3×3×3 k-mesh): 35 s (bands at 29 k-points) and 48 s (bands at 96 k-points) on 16 vCPUs (Intel Xeon).", "Together these used 68 vCPU-minutes."]}}